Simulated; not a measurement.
{"formula": "NbVPd14", "space_group": "P4/mmm", "property": "relaxed structure and formation energy", "method": {"name": "r²SCAN", "program": "dft", "known_error": "On magnetic metals in our tests, it missed measured formation enthalpies by 0.08 eV per atom and volumes by 2% on average. Its competing phases and elements may have used any of our builds. Put on one zero, their energies agreed within 0.13 meV per atom in nine of ten, but about one magnetic run in fifty ended in another state."}, "notes": ["A learned potential took the relaxation's first steps, and DFT finished it. No distortion of lower symmetry was looked for, except any that an order of spins or orbitals brings, so the crystal may be unstable against one.", "The hull is built from a list of measured and predicted phases of these elements, in the same method. Most of those were relaxed by a learned potential and then loosely by DFT, which in a few left the potential's cell as it was.", "In our tests the cohesive energies of 22 transition metals missed by 0.4 eV per atom on average, and a compound carries its elements' errors in proportion.", "The states at the Fermi level are averaged over about 0.1 eV.", "A label such as Pd1 counts that element's sites, in the structure's order.", "The formation energy is relative to bcc Nb, bcc V and fcc Pd (ferromagnetic in r²SCAN, unlike the real metal; the moments lower that metal by about 10 meV per Pd atom).", "Our list of phases has no other structure of this formula, so none was compared.", "r²SCAN can give a metal moments that are too large, or that the real one lacks, and can choose the wrong order."], "values": {"formation_energy_eV_per_atom": -0.225, "energy_above_hull_meV_per_atom": 31, "cohesive_energy_eV_per_atom": 4.51, "band_gap_eV": 0.0, "states_at_fermi_level_per_eV_per_atom": 0.92, "unenhanced_sommerfeld_coefficient_mJ_per_K2_per_mol_of_atoms": 2.17, "density_g_per_cm3": 11.36, "volume_Å3_per_atom": 14.92, "magnetic_order": "antiferromagnetic", "kind_of_order_is_decided_in_this_method": true, "net_moment_μB_per_formula_unit": 0.0, "dimensions_of_bonding": 3, "is_polar": false, "nearest_neighbours_Å": {"V–Pd": 2.71, "Nb–Pd": 2.72, "Pd–Pd": 2.72}, "neighbours": {"Nb": "12 Pd (8 at 2.72 and 4 at 2.77 Å) [cuboctahedron]", "V": "12 Pd (8 at 2.71 and 4 at 2.77 Å) [cuboctahedron]", "Pd1, Pd2 and Pd3": "12 Pd at 2.77 to 2.81 Å [cuboctahedron]", "Pd4": "8 Pd at 2.72 Å, 2 Nb at 2.77 Å and 2 V at 2.77 Å [cuboctahedron]", "Pd5": "1 V at 2.71 Å, 10 Pd at 2.72 to 2.81 Å and 1 Nb at 2.72 Å [cuboctahedron]"}, "shortest_distances_of_other_pairs_Å": {"Nb–V": 3.91}, "lowest_mixture_of_other_formulas": [{"formula": "NbPd8", "space_group": "I4/mmm", "share_of_atoms": 0.562, "formation_energy_eV_per_atom": -0.299, "structure_is_from": "OQMD"}, {"formula": "VPd5", "space_group": "Cmmm", "share_of_atoms": 0.25, "formation_energy_eV_per_atom": -0.224, "structure_is_from": "Alexandria"}, {"formula": "VPd8", "space_group": "I4/mmm", "share_of_atoms": 0.188, "formation_energy_eV_per_atom": -0.173, "structure_is_by_analogy": true}], "energy_above_that_mixture_meV_per_atom": 31}, "structure": {"cell": {"a": 5.534, "c": 7.798}, "sites": [["Nb", "1a", 0, 0, 0], ["V", "1c", 0.5, 0.5, 0], ["Pd", "1b", 0, 0, 0.5], ["Pd", "1d", 0.5, 0.5, 0.5], ["Pd", "2e", 0, 0.5, 0.5], ["Pd", "2f", 0, 0.5, 0], ["Pd", "8r", 0.251, 0.251, 0.2418]], "relaxed_in": "r²SCAN", "before_relaxation": {"source": "a calculated one from the Alexandria database", "space_group": "P4/mmm", "cell": {"a": 5.596, "c": 7.816}, "sites": [["Nb", "1a", 0, 0, 0], ["V", "1c", 0.5, 0.5, 0], ["Pd", "1b", 0, 0, 0.5], ["Pd", "1d", 0.5, 0.5, 0.5], ["Pd", "2e", 0, 0.5, 0.5], ["Pd", "2f", 0, 0.5, 0], ["Pd", "8r", 0.2519, 0.2519, 0.2415]]}}, "run_times": {"relaxation_and_ground_state": ["The learned potential PET-OMat, first guess at the structure, which DFT may not use (16 atoms): 7 s on 4 vCPUs (AMD EPYC).", "r²SCAN single point, 4 runs (16 atoms): from 25 s (36 k-points, spin-polarised) to 66 s (192 k-points, spin-polarised, light settings) on 4 vCPUs (Intel Xeon), summing to 2.5 min.", "r²SCAN single point, 10 runs (spin-polarised): from 20 s (16 atoms, 256 k-points, light settings) to 89 s (32 atoms, 128 k-points, light settings) on 16 vCPUs (Intel Xeon), summing to 8.3 min.", "r²SCAN relaxation, 2 runs (spin-polarised): 29 s (16 atoms, 150 k-points, 5 steps) and 55 s (32 atoms, 75 k-points, 4 steps) on 16 vCPUs (Intel Xeon).", "r²SCAN single point with band energies (32 atoms, 432 k-points, bands at 61 k-points, spin-polarised): 2.4 min on 16 vCPUs (Intel Xeon).", "Together these used 3.4 vCPU-hours."]}}